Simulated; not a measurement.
{"property": "capture of carriers at a defect's level", "host": "α-Al₂O₃", "formula": "Al2O3", "space_group": "R-3c", "defect": "Ga on a site of Al next to a vacancy of Al", "symbol": "Ga_Al–v_Al", "level": "(-1/-2)", "series": ["Capture at the levels of Ga_Al–v_Al in α-Al₂O₃", "Capture at the (-1/-2) level of Ga_Al in α-Al₂O₃, alone and with a neighbouring defect", "Capture at the (-1/-2) level of v_Al in α-Al₂O₃, alone and with a neighbouring defect"], "method": "Every value is calculated by DFT, and not measured, in our plane-wave PAW DFT code. Each is under its method's name: the screened hybrid HSE06; DD-r²SCAN, which is r²SCAN with a share of 1/ε∞ = 0.322 of unscreened exact exchange; the middle-range hybrid HISS; or plain r²SCAN, whose gap is too narrow. The cell has 190 sites, on r²SCAN's lattice, with one mean-value k-point and smooth cutoffs centred on 510 eV (HSE06 and HISS) and 540 eV (DD-r²SCAN and r²SCAN). Each charge's start came from a search of many sites, shapes and spins in r²SCAN and HSE06, on an earlier build. HSE06 relaxed those starts. To find two states that a downhill path joins, one charge's structure is then given the other charge and relaxed. Each method relaxed both states at those spins, and followed each along the line through the minima, with closed shells kept unpolarised. Lower electronic states were searched for at both minima's structures, and not at the other points. The points take a looser SCF tolerance than the default, which moved a test's energy by under 0.2 meV. Where the carrier leaves its orbital on the defect, the difference of the two curves is extended as a straight line. Levels have Kumagai and Oba's correction (Phys. Rev. B 89, 195205), and count from that method's own band edges. The ions beyond the cell are added, as a second vibration that a point charge displaces, to the relaxation energies, Huang–Rhys factors, light, barriers and cross-sections. Cross-sections follow Alkauskas, Yan and Van de Walle (Phys. Rev. B 90, 075202), on each method's anharmonic curves. All take HSE06's electron–phonon coupling with the bands within 26 meV of the edge, uncorrected for the cell's charge, and a point charge's Sommerfeld factor at HSE06's harmonic mean mass. That analysis is by our own code. There is no spin–orbit coupling, dispersion term, vibrational entropy or narrowing of the gap by vibrations.", "lab_check": {"result": "This kind missed most of the marks that were set before it was compared with measurements. Only its levels passed. The figures are HSE06's, mostly for Si, Ge and GaN, and no gate oxide or silicon nitride was checked.", "levels": "Passed in HSE06 and DD-r²SCAN, and missed in the other two. 55 of 57 were found, and missed by 0.13 eV on average (10% of the gap), and by up to 0.67. DD-r²SCAN's missed by 0.13, HISS's by 0.18 and r²SCAN's by 0.28. Differences within a host missed by 0.14 eV, which is 90% of their mean size, though those over 0.2 eV had the right sign in 93% of pairs. The only three in oxides (Ga₂O₃ and ZnO) were all about 0.4 eV too shallow (34 to 71% of their depth). HSE06's gaps of GaN and AlN are 8% too narrow, and the other hybrids' 5 to 16% too wide. Oxides' gaps may be further off.", "relaxation_energies": "Missed. 20 were too large by 0.17 eV on average (53% of the measured mean), as an offset and not a factor, and the other hybrids' were larger still. In GaN about 0.07 eV of that comes from how the measured ones are defined. Changes within a host were good to 28%, and those over 0.1 eV had the right sign in 96% of pairs. Ten phonon energies were 37% too low, largely as they leave out the ions beyond the cell.", "light": "Missed. All 16 energies were too low, by 0.45 eV on average (17%; DD-r²SCAN's missed by 12% and HISS's by 11%) and by up to 1.3 in ZnO, though changes over 0.2 eV within a host all had the right sign. Ten widths in GaN were within 11% on average, but their order was unreliable.", "cross_sections": "Missed badly. 30 of 44 got a value. The 16 that release under three times their relaxation energy were off by a median factor of 10, and by up to 10⁵. The other 14 were off by a median factor of about 6,000, and by up to 10¹⁰ or more, nearly all too low, as were all 7 at attractive centres.", "barriers": "Missed. The cross-sections' own had a value for only 11, which missed by 0.02 eV on average, or as much as their size. Of the 16 classical barriers on the curves, 8 were under 0.1 eV, and the rest were 0.12 to 2.3 eV. So a high barrier or a small cross-section here doesn't show that the real capture is slow."}, "known_error": "A random sample, of 69 levels of 25 defects, was repeated in HSE06 in a cell about twice as large, at one k-point. In gaps over 2 eV the levels moved by 0.3% of the gap on average, the relaxation energies by 1.5% of their mean and the barriers by 5% of theirs. In narrower gaps those were 1.3%, 7% and 27%, the last mostly in a few cases. Cross-sections typically moved under twofold, but at worst by over 10⁵ (in Ge). By the later, fuller set of those repeats, about one in nine distances between the minima, and one in seven Huang–Rhys factors, moved by 10% or more. Searching 26 crossings in all coordinates changed their barriers by about 20% of their mean, and lowered 5 by over 0.1 eV. In a small cell, VASP's HSE06 repeated 172 sums of the two relaxation energies to 0.3% of their mean in the wider gaps, and to 0.5% in the narrower. In one more it ended in another electronic state, and was 55% higher. A barrier that rests on an extended curve is rough. Searching 61 defects again, with three times the random moves, found a lower state at 7 of their 183 stable charges (4%).", "definitions": "Q is the mass-weighted distance along the straight line from the higher charge's minimum (x = 0) to the lower's (x = 1). A charge's relaxation energy is its energy at the other's structure above its own minimum. Its phonon energy is from the cell's curvature along Q about that minimum, and its Huang–Rhys factor counts the phonons in its relaxation. A barrier on the curves is the least classical energy at which the two states meet, with the carrier at its band's edge. Tunnelling or a crossing off the line can make a real activation energy far lower, and a repulsive centre's field adds to it. Marcus's is (released − λ)²/4λ, for the mean relaxation energy λ, where the two are within twofold. A capture is inverted if it releases more than the final charge's relaxation energy. Light's energies are vertical ones, between the level and that band's edge. They're given where they lie in the gap and both charges keep the carrier on the defect, and don't show that it glows. A width is at half height, for a Gaussian. It takes one vibration along the line for all those in the cell, and so is narrower than they would give wherever soft and stiff ones both take part. A cross-section is for direct capture by many phonons alone, into one final structure, and is the coefficient over √(3kT/m), with the density-of-states mass. It leaves out capture through excited or hydrogen-like states, other vibrations, Auger capture and light, so a real one can be far larger. The carrier is taken to be in its band, though many oxides trap holes by themselves. A host's atom between the sites, with an empty site beside it, has sometimes just swung aside by about 1 Å, with its bonds whole. A small v is a vacancy.", "notes_with_values_in_HSE06_unless_they_name_another_method": ["Some of these results are doubtful; see the notes after them."], "band_gap_eV": {"HSE06": 8.11, "DD-r²SCAN": 10.15, "HISS": 9.45, "r²SCAN": 7.15}, "level_above_valence_band_eV": {"HSE06": 1.62, "DD-r²SCAN": 2.72, "HISS": 2.17, "r²SCAN": 0.96}, "distance_between_the_minima_u½Å": {"HSE06": 1.53, "DD-r²SCAN": 1.63, "HISS": 1.63, "r²SCAN": 0.98}, "longest_move_of_an_atom_Å": {"HSE06": 0.17, "DD-r²SCAN": 0.19, "HISS": 0.19, "r²SCAN": 0.08}, "part_of_each_relaxation_energy_from_ions_beyond_the_cell_eV": 0.39, "states": [{"charge": -1, "net_spin_μB": 2, "structure_in_HSE06": "One Al lies between the sites, with 6 O at 1.89 to 1.94 Å. One Ga lies on a 6-fold site of Al, with 6 O at 1.81 to 2.19 Å. A 6-fold site of Al is empty, 1.94 Å from the Al and 2.61 Å from the Ga. A 6-fold site of Al is empty, 1.91 Å from the Al and 5.06 Å from the Ga. The two empty sites are 3.85 Å apart. Those two atoms are 3.55 Å apart.", "relaxation_is_a_rough_one_from_an_extended_curve_in": "HSE06", "relaxation_energy_eV": {"HSE06": 1.35, "DD-r²SCAN": 1.59, "HISS": 1.58, "r²SCAN": 0.55}, "phonon_energy_meV": {"HSE06": 59, "DD-r²SCAN": 62, "HISS": 62, "r²SCAN": 44}, "Huang_Rhys_factor": {"HSE06": 20.0, "DD-r²SCAN": 23.0, "HISS": 23.0, "r²SCAN": 7.2}}, {"charge": -2, "net_spin_μB": 1, "structure_in_HSE06": "One Al lies between the sites, with 6 O at 1.89 to 1.93 Å. One Ga lies on a 6-fold site of Al, with 6 O at 1.80 to 2.18 Å. A 6-fold site of Al is empty, 1.94 Å from the Al and 2.62 Å from the Ga. A 6-fold site of Al is empty, 1.90 Å from the Al and 5.06 Å from the Ga. The two empty sites are 3.85 Å apart. Those two atoms are 3.56 Å apart.", "relaxation_energy_eV": {"HSE06": 1.32, "DD-r²SCAN": 1.72, "HISS": 1.72, "r²SCAN": 0.64}, "phonon_energy_meV": {"HSE06": 66, "DD-r²SCAN": 67, "HISS": 68, "r²SCAN": 44}, "Huang_Rhys_factor": {"HSE06": 18.0, "DD-r²SCAN": 23.0, "HISS": 23.0, "r²SCAN": 9.4}}], "electron_capture": {"reaction": "Ga_Al–v_Al(-1) + e⁻ → Ga_Al–v_Al(-2)", "centre": "repulsive", "energy_released_eV": {"HSE06": 6.49, "DD-r²SCAN": 7.43, "HISS": 7.28, "r²SCAN": 6.19}, "barrier_rests_on_an_extended_curve_in": "HSE06, DD-r²SCAN, HISS and r²SCAN", "barrier_on_the_curves_eV": {"HSE06": "over 2.5", "DD-r²SCAN": "over 2.5", "HISS": "over 2.5", "r²SCAN": "over 2.5"}, "Marcus's_barrier_eV": {"HSE06": "over 2.5", "DD-r²SCAN": "over 2.5", "HISS": "over 2.5", "r²SCAN": "over 2.5"}, "emitted_light_eV": {"HSE06": 5.18, "DD-r²SCAN": 5.72, "HISS": 5.56, "r²SCAN": 5.54}, "its_width_at_0_K_eV": {"DD-r²SCAN": 0.83, "HISS": 0.84, "r²SCAN": 0.56}, "absorbed_light_that_frees_the_carrier_eV": {"DD-r²SCAN": 9.02, "HISS": 8.86, "r²SCAN": 6.74}, "doubts_on_the_cross_section": "In HSE06 the capture releases over three times its relaxation energy, where one vibration gives far too little, and other routes usually take over. The coupling along the line is very weak, as it is where symmetry forbids it, so other vibrations, or a band just past the edge, may carry the capture. The coupling was taken at a minimum beyond the stretch over which the curves follow one orbital, so it may be another orbital's.", "direct_multiphonon_cross_section_at_300_K_cm²": {"HSE06": "under 1e-24", "DD-r²SCAN": "under 1e-24", "HISS": "under 1e-24", "r²SCAN": "under 1e-24"}, "in_HSE06": {"coupling_eV_per_u½Å": 0.0035, "coupling_taken_at": "Ga_Al–v_Al(-1)", "Sommerfeld_factor_at_300_K": 0.011}}, "hole_capture": {"reaction": "Ga_Al–v_Al(-2) + h⁺ → Ga_Al–v_Al(-1)", "centre": "attractive", "energy_released_eV": {"HSE06": 1.62, "DD-r²SCAN": 2.72, "HISS": 2.17, "r²SCAN": 0.96}, "barrier_rests_on_an_extended_curve_in": "HSE06, DD-r²SCAN, HISS and r²SCAN", "barrier_on_the_curves_eV": {"HSE06": 0.01, "DD-r²SCAN": 0.25, "HISS": 0.07, "r²SCAN": 0.08}, "Marcus's_barrier_eV": {"HSE06": 0.02, "DD-r²SCAN": 0.17, "HISS": 0.04, "r²SCAN": 0.06}, "emitted_light_eV": {"DD-r²SCAN": 1.13, "HISS": 0.59, "r²SCAN": 0.41}, "its_width_at_0_K_eV": {"DD-r²SCAN": 0.76}, "absorbed_light_that_frees_the_carrier_eV": {"HSE06": 2.94, "DD-r²SCAN": 4.43, "HISS": 3.88, "r²SCAN": 1.61}, "doubts_on_the_cross_section": "The coupling was taken at a minimum beyond the stretch over which the curves follow one orbital, so it may be another orbital's. A value over 2.0e-14 cm² passes what s-wave scattering allows at 300 K, so it only shows that the capture is very fast.", "direct_multiphonon_cross_section_at_300_K_cm²": {"HSE06": 9.2e-14, "DD-r²SCAN": 1.8e-15, "HISS": 3.6e-14, "r²SCAN": 2.1e-14}, "its_range_among_the_hybrids_in_decades": 1.7, "in_HSE06": {"coupling_eV_per_u½Å": 0.027, "coupling_taken_at": "Ga_Al–v_Al(-1)", "Sommerfeld_factor_at_300_K": 31.0, "coefficient_at_300_K_cm³_per_s": 7.3e-07, "cross_section_cm²": {"150 K": 1.8e-13, "450 K": 6.1e-14}, "its_activation_energy_near_300_K_eV": -0.03}}, "agreement_between_methods": {"the_level_lies": {"in the gap's lower half": "HSE06, DD-r²SCAN, HISS and r²SCAN"}, "the_lower_barrier_on_the_curves_is": {"the hole's": "HSE06, DD-r²SCAN, HISS and r²SCAN"}, "the_electron's_capture_is": {"inverted": "HSE06, DD-r²SCAN, HISS and r²SCAN"}, "the_hole's_capture_is": {"inverted": "HSE06, DD-r²SCAN, HISS and r²SCAN"}, "range_of_λ_among_the_hybrids_as_percent_of_its_mean": 21}, "atoms_in_HSE06": {"orbital_that_takes_the_carrier": "By Löwdin's projections at x = 0.5 and one k-point, which can make like atoms differ, it has 66% on O15 (mostly p) and 11% on O18 (mostly p), and 15% on the half of the atoms that is furthest from the defect.", "bonds_and_near_distances_that_change_most_Å_from_-1_to_-2": ["O17–Al3 1.945 → 2.102", "Al2–O15 1.995 → 1.845", "Al3–O15 1.886 → 1.757", "Al2–O16 1.871 → 1.973", "Al4–O15 1.865 → 1.763", "Al4–O19 1.870 → 1.956", "O3–O15 4.087 → 4.026", "O1–O4 3.939 → 3.984", "O11–O1 2.629 → 2.673"], "shortest_distances_between_a_vacancy's_neighbours_Å": ["O–O 2.61 → 2.62 (2.53 in the perfect crystal)", "O–O 2.64 → 2.63 (2.53 in the perfect crystal)", "O–O 2.63 → 2.67 (2.53 in the perfect crystal)", "O–O 2.67 → 2.67 (2.53 in the perfect crystal)", "O–O 2.71 → 2.68 (2.53 in the perfect crystal)", "O–O 2.70 → 2.70 (2.53 in the perfect crystal)"], "columns": "atom | place at x = 0, in Å from the defect's middle | move to x = 1, in Å | moments at x = 0 and 1, in μB | Bader charges likewise", "nearest_atoms": ["Al1 | -0.56 -0.31 -0.62 | 0.00 0.00 0.00 | 0.00 0.00 | 2.58 2.58", "Ga1 | 1.67 0.94 1.84 | 0.01 0.01 0.00 | 0.00 0.00 | 2.05 2.05", "O1 | 0.92 -0.41 2.78 | 0.04 0.01 -0.01 | 0.01 0.00 | -1.56 -1.57", "O2 | -1.46 -1.69 -1.60 | 0.00 0.00 0.00 | 0.01 0.01 | -1.72 -1.72", "O3 | 0.35 1.05 0.32 | 0.00 0.00 -0.01 | 0.00 0.00 | -1.65 -1.65", "O4 | -2.19 -0.22 0.37 | -0.01 0.02 -0.02 | 0.01 0.00 | -1.72 -1.72", "O5 | -1.29 1.17 -1.58 | 0.00 0.00 -0.01 | 0.00 0.00 | -1.72 -1.72", "O6 | 1.10 -0.45 -1.58 | 0.00 0.01 -0.01 | 0.01 0.01 | -1.71 -1.72", "O7 | 0.16 -1.82 0.37 | 0.01 0.01 -0.01 | 0.01 0.00 | -1.72 -1.72", "O8 | 1.05 2.58 2.63 | 0.01 0.01 0.00 | 0.00 0.00 | -1.62 -1.62", "O9 | 3.50 0.93 2.66 | 0.01 0.00 0.00 | 0.00 0.00 | -1.64 -1.64", "O10 | 2.59 -0.22 0.48 | 0.01 0.00 -0.01 | 0.00 0.00 | -1.65 -1.65", "O11 | -1.32 0.98 2.77 | 0.01 0.05 -0.02 | 0.02 0.00 | -1.69 -1.71", "O12 | 0.22 0.99 -3.98 | 0.00 0.00 0.00 | 0.01 0.01 | -1.70 -1.70", "O13 | -2.06 -0.33 -3.99 | 0.00 0.00 0.00 | 0.02 0.02 | -1.69 -1.69", "O14 | 0.27 -1.68 -4.00 | 0.00 0.00 0.00 | 0.74 0.73 | -1.04 -1.05", "O15 | -1.34 -1.73 2.80 | -0.01 0.07 -0.04 | 0.74 0.00 | -1.05 -1.71", "Al2 | -0.53 -0.26 3.90 | -0.04 -0.06 -0.12 | 0.01 0.00 | 2.59 2.59", "Al3 | -0.53 -3.04 1.72 | -0.06 0.13 0.08 | 0.01 0.00 | 2.59 2.59", "O16 | 0.18 1.19 4.83 | -0.01 -0.01 -0.02 | 0.00 0.00 | -1.73 -1.72", "Al4 | -3.05 -1.68 3.55 | 0.10 -0.01 -0.04 | 0.01 0.00 | 2.58 2.58", "O17 | 0.18 -4.34 0.46 | -0.01 0.00 0.00 | 0.00 0.00 | -1.73 -1.72", "O18 | -2.21 -2.95 4.78 | -0.04 -0.04 0.08 | 0.10 0.00 | -1.65 -1.73", "O19 | -4.42 -1.68 4.82 | 0.01 -0.01 -0.01 | 0.00 0.00 | -1.73 -1.73"]}, "curves_in_HSE06": {"columns": "x | Q in u½Å | the cell's energy in eV above its own minimum, of Ga_Al–v_Al(-1) | of Ga_Al–v_Al(-2). Brackets mark a point that the curve leaves out, as one charge's electrons are changing their state there or before it, and a dash one that wasn't obtained.", "points": ["-1.59 | -2.43 | 2.609 | –", "-1.18 | -1.80 | 1.406 | –", "-0.78 | -1.19 | 0.605 | –", "-0.39 | -0.59 | 0.147 | (1.224)", "0.00 | 0.00 | 0.000 | (0.922)", "0.25 | 0.38 | 0.059 | 0.626", "0.50 | 0.76 | 0.231 | 0.292", "0.75 | 1.14 | (0.490) | 0.074", "1.00 | 1.53 | (0.707) | 0.000", "1.34 | 2.05 | (0.914) | 0.147", "1.69 | 2.58 | – | 0.611", "2.04 | 3.11 | – | 1.413", "2.39 | 3.64 | – | 2.617"]}, "repeats": {"HSE06_in_80_sites_at_one_k_point": {"note": "A relaxation energy is a rough one, from an extended curve.", "level_above_valence_band_eV": 1.69, "distance_u½Å": 1.46, "relaxation_energies_eV": [1.32, 1.31], "barriers_eV": {"electron": "over 2.5", "hole": 0.03}}, "HSE06_in_380_sites_at_one_k_point": {"level_above_valence_band_eV": 1.63, "distance_u½Å": 1.55, "relaxation_energies_eV": [1.08, 1.28], "barriers_eV": {"electron": "over 2.5", "hole": 0.05}, "cross_sections_at_300_K_cm²": {"electron": "under 1e-24", "hole": 2.6e-13}}}, "host_crystal": {"primitive_cell_Å": ["-4.7596 0.0000 0.0000", "2.3798 -4.1219 0.0000", "-2.3798 1.3740 4.3321"], "supercell_matrix": [[-2, -3, -1], [0, 2, -1], [3, 0, -1]], "nearest_image_Å": 12.7, "means_over_directions_in_r²SCAN": {"optical_permittivity": 3.1, "static_permittivity": 10.1, "mean_longitudinal_optical_phonon_meV": 108}, "masses_of_one_band_and_valley_in_HSE06": {"electron": {"density_of_states": 0.38, "harmonic_mean": 0.38}, "hole": {"density_of_states": 2.1, "harmonic_mean": 0.9}}}, "notes_on_the_results": {"notes_with_values_in_HSE06_unless_they_name_another_method": ["In the search for starts Ga_Al–v_Al(-1) had another spin within 0.1 eV, so its spin is undecided.", "This Ga_Al–v_Al(-2) lies 0.02 eV above the lowest that was found at that charge. The level between the two charges' lowest states is at 1.60 eV from the valence band's edge.", "In HSE06 and r²SCAN the carrier changes its orbital on the defect between the minima. The curves keep to one orbital, so barriers beyond that change are less sure.", "In r²SCAN Ga_Al–v_Al(-2) has a partly filled level, so its values are less sure."]}, "run_times": ["HSE06 relaxation and search for lower electronic states in our DFT code, 3 runs (189 atoms): 21 to 48 s each on one H100.", "HSE06 in our DFT code: both charges' relaxations, the points of both curves, and the searches for lower electronic states, 3 runs (79 to 379 atoms): 90 to 756 s each on one H100.", "HSE06 relaxation of the perfect supercell, and band edges in the primitive cell, in our DFT code, 3 runs (80 to 380 atoms): 9 to 22 s each on one H200.", "HSE06 electron–phonon couplings with the band edges in our DFT code, 2 runs (189 to 379 atoms): 78 to 287 s each on one H100.", "DD-r²SCAN in our DFT code: both charges' relaxations, the points of both curves, and the searches for lower electronic states (189 atoms): 327 s on one H100.", "DD-r²SCAN relaxation of the perfect supercell, and band edges in the primitive cell, in our DFT code (190 atoms): 14 s on one H200.", "HISS in our DFT code: both charges' relaxations, the points of both curves, and the searches for lower electronic states (189 atoms): 228 s on one H100.", "HISS relaxation of the perfect supercell, and band edges in the primitive cell, in our DFT code (190 atoms): 28 s on one H200.", "r²SCAN in our DFT code: both charges' relaxations, the points of both curves, and the searches for lower electronic states (189 atoms): 1,252 s on 32 vCPUs (AMD EPYC 9755).", "r²SCAN relaxation of the perfect supercell, and band edges in the primitive cell, in our DFT code (190 atoms): 12 s on 32 vCPUs (AMD EPYC).", "HSE06 search for the two states' crossing in all coordinates, in our DFT code (189 atoms): 863 s on one H100.", "two points in the RPA on HSE06's orbitals in our DFT code, in the small cell, 2 runs (79 atoms): 125 to 128 s each on one H100."]}